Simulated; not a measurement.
{"formula": "C11H12N2O", "space_group": "P2_1", "property": "band gap under pressure", "method": {"name": "r²SCAN+rVV10, from cells of slightly less and more volume with the shape and atoms relaxed, at 0 K", "program": "dft", "known_error": "In our tests of r²SCAN on nine mostly stiff crystals without moments, the gap's dE/d ln V was on average 1.0 eV from the measured one and its dE/dP 7 meV per GPa, though a soft crystal's error per GPa can be many times that."}, "notes": ["Its molecules, chains or layers are only weakly bound to one another, so the modulus, and any slope per GPa, is rough.", "The remaining notes are on the crystal's structure and ground state.", "In a crystal of molecules, the gap in r²SCAN+rVV10 was typically 35 to 45% narrower than by G₀W₀ in our tests."], "caution": "Some of these results are doubtful; see the notes after them.", "structure": {"cell": {"a": 6.262, "b": 7.551, "c": 9.883, "beta": 103.42}, "sites": [["C", "2a", 0.0452, 0, 0.3861], ["C", "2a", 0.042, 0.9076, 0.9304], ["C", "2a", 0.0455, 0.9695, 0.7983], ["C", "2a", 0.1567, 0.4553, 0.7211], ["C", "2a", 0.2456, 0.0541, 0.339], ["C", "2a", 0.2264, 0.8278, 0.0139], ["C", "2a", 0.2365, 0.9519, 0.75], ["C", "2a", 0.3816, 0.1802, 0.444], ["C", "2a", 0.4087, 0.1136, 0.5899], ["C", "2a", 0.4169, 0.812, 0.9651], ["C", "2a", 0.423, 0.874, 0.8338], ["H", "2a", 0.0982, 0.5313, 0.267], ["H", "2a", 0.1064, 0.4236, 0.0319], ["H", "2a", 0.1239, 0.339, 0.7796], ["H", "2a", 0.1998, 0.1125, 0.2353], ["H", "2a", 0.2018, 0.5633, 0.7958], ["H", "2a", 0.2238, 0.7767, 0.1158], ["H", "2a", 0.2943, 0.4254, 0.675], ["H", "2a", 0.2987, 0.3092, 0.4392], ["H", "2a", 0.3372, 0.9324, 0.3299], ["H", "2a", 0.4293, 0.3613, 0.2043], ["H", "2a", 0.44, 0.2473, 0.971], ["H", "2a", 0.4544, 0.7017, 0.5729], ["O", "2a", 0.432, 0.652, 0.3164], ["N", "2a", 0.0415, 0.9821, 0.5145], ["N", "2a", 0.239, 0.0122, 0.6137]], "relaxed_in": "r²SCAN+rVV10", "starting_structure": "a measured one from the Crystallography Open Database"}, "values": {"gap_slope_with_pressure_meV_per_GPa": -80.3, "gap_slope_with_log_volume_eV": 1.0, "least_direct_gap_slope_with_log_volume_eV": 0.92, "hydrostatic_bulk_modulus_GPa": 12.4}, "ground_state": {"method": "r²SCAN+rVV10", "program": "dft", "energy_above_hull_meV_per_atom": 197, "band_gap_eV": 3.58, "magnetic_order": "none"}, "notes_on_the_results": {"notes": ["With 2% less and more volume (steps of 0.02 in ln V), and the shape and atoms relaxed, the pressure changes by +0.27 and −0.23 GPa, which is a bulk modulus of 12.4 GPa. Each 1% of volume changes a by 0.31%, b by 0.46% and c by 0.28%, and the angles too.", "The r²SCAN+rVV10 gap changes by −20 meV when squeezed and by +20 meV when stretched, so dE/d ln V is 1.00 eV and dE/dP is −80.3 meV per GPa.", "The least direct gap changes by −18 meV when squeezed and by +18 meV when stretched, so its dE/d ln V is 0.92 eV and its dE/dP is −74.1 meV per GPa.", "A slope of under 1 eV in the volume is within the method's error, so even its sign is unsure.", "The remaining notes are on the crystal's structure and ground state.", "Its volume ends 8% smaller than in the measured structure from which it began. The calculation leaves out thermal and zero-point expansion."]}, "run_times": {"this_property": ["r²SCAN+rVV10 relaxation in a fixed cell, 7 runs (52 atoms, 90 k-points): from 24 s (1 step) to 2.6 min (10 steps) on 16 vCPUs, summing to 11 min.", "r²SCAN+rVV10 single point with band energies, 3 runs (52 atoms, 24 k-points): from 20 s to 39 s (both of those: bands at 30 k-points) on 16 vCPUs (Intel Xeon), summing to 82 s.", "Together these used 3.2 vCPU-hours."]}}